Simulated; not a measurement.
{"formula": "Mg6Sb5", "space_group": "R-3c", "property": "Mössbauer parameters", "of": {"nucleus": "121Sb"}, "method": {"name": "r²SCAN+rVV10", "program": "dft", "known_error": "In our tests its isomer shifts missed 16 measured ones by 0.5 mm/s on average, and its quadrupole couplings missed 83 measured ones of various elements, three of them Sb's, by 10% in the median."}, "notes": ["The parameters are for atoms at rest. Velocities are for the γ ray of 37.13 keV. The coupling is eQVzz, for the ground level's tabulated quadrupole moment Q of −543 mb (Stone, IAEA, INDC(NDS)-0833, 2021). A site's number counts its element's sites in the structure's order.", "The isomer shift is against InSb, from the density at the nucleus by a straight line that is fitted to the measured shifts of 16 sites. In our tests that line put InSb itself at +0.47 mm/s, and not at zero. How well it ranks similar crystals hasn't been tested.", "Spin–orbit coupling is left out, which can move the gradients at and beside Sb. In our tests it moved some heavy elements' by next to nothing, and Bi's in Bi₂Se₃ by over half."], "values": {"sites": {"Sb1": {"isomer_shift_mm_per_s": -0.06, "quadrupole_coupling_mm_per_s": -13.48, "Vzz_1e21_V_per_m2": 30.7, "asymmetry": 0, "Vzz_axis": "along c (towards a neighbouring Sb)"}, "Sb2": {"isomer_shift_mm_per_s": 1.19, "quadrupole_coupling_mm_per_s": -2.79, "Vzz_1e21_V_per_m2": 6.37, "asymmetry": 0.78, "Vzz_axis": "at 79° to its shortest bond (to Mg)"}}, "mean_isomer_shift_mm_per_s": 0.69}, "structure": {"cell": {"a": 12.791, "c": 13.099}, "sites": [["Mg", "36f", 0.0747, 0.2424, 0.4125], ["Sb", "12c", 0, 0, 0.142], ["Sb", "18e", 0.3424, 0, 0.25]], "relaxed_in": "r²SCAN+rVV10", "starting_structure": "a guess, made by putting other elements into another crystal's structure, and relaxing or resizing it with learned potentials"}, "ground_state": {"method": "r²SCAN+rVV10", "program": "dft", "energy_above_hull_meV_per_atom": 103, "magnetic_order": "none"}, "notes_on_the_results": {"notes": ["By Löwdin's projections, Sb1's valence shell holds 1.79 s and 4.13 p electrons, of which the p orbital along the axis of Vzz holds 1.05 electrons, and the two across it 1.54 each on average; Sb2's valence shell holds 1.80 s and 4.84 p electrons, of which the p orbital along the axis of Vzz holds 1.58 electrons, and the two across it 1.63 each on average. These counts move charge from anions to cations, so they compare only between sites with like neighbours, and to about 0.03 electron. In our tests such counts followed large changes of a gradient, but not always those of about 10%. In a few test crystals an s electron was worth about −19 mm/s of shift, and a p electron +1.", "The remaining notes are on the crystal's structure and ground state.", "The ground state's Fermi level lies about 0.2 eV below a gap of about 0.8 eV, with 2 holes between them for every 22 atoms."]}, "run_times": {"this_property": ["r²SCAN+rVV10 single point with electric field gradients, 2 runs (22 atoms): 20 s (160 k-points) and 31 s (320 k-points) on 16 vCPUs (AMD EPYC).", "r²SCAN+rVV10 single point (22 atoms, 160 k-points): 23 s on 16 vCPUs (AMD EPYC).", "Together these used 20 vCPU-minutes."]}}